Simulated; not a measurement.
{"formula": "PdAu5Zn6", "space_group": "Cmmm", "property": "optical response and colour of a metal", "method": {"name": "r²SCAN", "program": "dft", "known_error": "In our tests on 21 metals, its reflectance near 633 nm missed the measured one by 4 percentage points in the median, but by 19 to 28 in copper, TiN and AuAl₂, and in an earlier test by 38 in VN."}, "notes": ["The spectrum is that of independent particles, without local fields or spin–orbit coupling. The free electrons' damping isn't calculated, but taken as 0.1 eV. The transitions between bands are smeared by 0.1 eV, and their lifetimes, which would smooth peaks and dips, are left out.", "A reflectance is a flat surface's at normal incidence, and the colour is that of its mirror reflection in daylight. They and ε are means over polarisations. The film is free-standing and has that mean ε, and the sunlight is AM1.5G. The sphere is far smaller than the wavelength, and a value for a range is a mean over photon energy. The dip is the lowest clear local minimum from 390 to 750 nm, and its place is only rough.", "r²SCAN puts the filled d bands of Au too high, so any transitions from them begin too low, in a true metal by some tenths of an eV.", "The lowest plasmon is taken as the first energy at which ε₁ rises through zero with an ε₂ under 2, or under 5 if that zero is sharp."], "values": {"unscreened_plasma_energy_of_free_electrons_eV": 8.71, "least_unscreened_plasma_energy_over_polarisations_eV": 8.49, "polarisation_of_plasmon_and_onset": "none, as they are those of the mean ε", "lowest_plasmon_eV": null, "interband_onset_eV": null, "reflectance_percent": {"450 nm": 54, "550 nm": 65, "633 nm": 87, "650 nm": 89}, "permittivity_at_633_nm": {"ε1": -14, "ε2": 4.2}, "dip_in_reflectance": {"wavelength_nm": 410, "reflectance_percent": 53}, "interband_ε2": {"0.5 eV": 44, "0.75 eV": 24, "1 eV": 9.1, "1.25 eV": 4.7, "1.5 eV": 3.4, "2 eV": 3.4, "3 eV": 9.6, "5 eV": 4.5}, "plasmonic_quality_−ε1/ε2_at_633_nm": 3.4, "colour_CIELAB": {"L*": 86, "a*": 10, "b*": 13, "C*": 17}, "sunlight_absorbed_by_an_opaque_piece_percent": 18, "daylight_through_a_10_nm_film_percent": 46, "width_of_hyperbolic_range_eV": 0.0, "absorption_of_a_small_sphere_in_water_um2_per_um3": {"400 to 700 nm": 24, "700 to 1350 nm": 0.83}, "mean_interband_ε2_from_800_to_2500_nm": 14}, "structure": {"cell": {"a": 4.442, "b": 13.359, "c": 6.201}, "sites": [["Pd", "2a", 0, 0, 0], ["Au", "2d", 0, 0, 0.5], ["Au", "4i", 0, 0.3362, 0], ["Au", "4j", 0, 0.3294, 0.5], ["Zn", "4l", 0, 0.5, 0.2479], ["Zn", "8n", 0, 0.163, 0.244]], "relaxed_in": "r²SCAN", "starting_structure": "a calculated one from the Alexandria database"}, "ground_state": {"method": "r²SCAN", "program": "dft", "energy_above_hull_meV_per_atom": 7, "magnetic_order": "none"}, "notes_on_the_results": {"notes": ["The free electrons' plasma energy is 8.71 eV (8.9 along a, 8.5 along b and 8.7 along c). The mean ε₁ first rises through zero at 6.99 eV, but with an ε₂ of 3.4 that is too damped to count as a plasmon. With such a loss a zero counts only if its width is under a fifth of its energy, and this one's width is more than that energy. The mean ε has no plasmon up to 23 eV.", "Up to 8 eV, the mean ε₂ of the transitions between bands has a local peak of 9.9 at 3.1 eV. It is already over 1 at 0.3 eV, the lowest energy that is looked at, so no onset is given.", "The absorption of a small sphere of it in water has no strong, clear peak between 0.5 and 5 eV, but rises to 96 μm² per μm³ by 5 eV. The sphere's plasmon needs ε₁ near −3.5 and a small ε₂.", "From 6.92 eV to 7.03 eV, ε₁ is negative for one polarisation and positive for another. But to count as hyperbolic it has to be larger in size than ε₂ in both, and no such range is 0.05 eV wide. Within that stretch it comes nearest at 6.97 eV, where ε is −0.03 + 3.3i along a, 0.04 + 3.3i along b and −0.04 + 3.5i along c."]}, "run_times": {"this_property": ["r²SCAN single point with independent-particle optics (12 atoms, 320 k-points, 80-point k-mesh for the optics, 156 bands, k·p interpolation between the k-points): 2.9 min on 4 vCPUs (Intel Xeon)."]}}